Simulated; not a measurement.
{"formula": "EuMgSi", "space_group": "Pnma", "property": "Bader charges", "method": {"name": "r²SCAN, with Bader's analysis of the density", "program": "our DFT code", "known_error": "In our tests on over 100 crystals, our DFT code's and VASP's mean charges of an element differed by 0.01 e in the median, and by about 0.3 e at most, in perchlorates, where our DFT code's match a calculation with all the electrons."}, "notes": ["A Bader charge is not an oxidation state: in a salt it's usually smaller, and in an alloy it also counts how the atoms share the space.", "Our own script averages the atoms' charges, and gives any maximum of the density on a bond between two like atoms of a non-metal or metalloid to those atoms.", "Electrons between the atoms, as in an electride, count as an atom's unless the density has a maximum there.", "The remaining notes are on the crystal's structure and ground state.", "r²SCAN puts Eu's filled 4f levels too high, which narrows the gap of a compound of divalent Eu or closes it, and its volume can be 5% too small.", "r²SCAN can choose the wrong magnetic order in a metal."], "values": {"mean_charges_e": {"Eu": 1.19, "Mg": 1.46, "Si": -2.65}, "mean_basin_volumes_Å3": {"Eu": 22.0, "Mg": 7.7, "Si": 41.5}}, "structure": {"cell": {"a": 7.571, "b": 4.487, "c": 8.391}, "sites": [["Eu", "4c", 0.017, 0.25, 0.1834], ["Mg", "4c", 0.1459, 0.25, 0.5646], ["Si", "4c", 0.2761, 0.25, 0.8887]], "relaxed_in": "r²SCAN", "starting_structure": "a calculated one from the Materials Project"}, "ground_state": {"method": "r²SCAN", "program": "our DFT code", "energy_above_hull_meV_per_atom": 0, "magnetic_order": "ferromagnetic"}, "run_times": {"this_property": ["Our DFT code, r²SCAN single point with Bader charges (12 atoms, 384 k-points, spin-polarised): 48 s on 16 vCPUs (AMD EPYC)."]}}